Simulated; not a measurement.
{"formula": "C4H8BNaO4", "space_group": "C2/c", "property": "Seebeck coefficient against doping and temperature", "of": {"carriers": "electrons"}, "method": {"name": "Boltzmann equation at a constant relaxation time, on r²SCAN's bands with spin–orbit coupling and without rVV10", "program": "The DFT code and BoltzTraP2 26.3.1", "known_error": "In our only tests with gaps over 1 eV in r²SCAN, on three oxides and TiCoSb, whose gaps reach 2.2 eV, it fell short of all 14 measured coefficients, typically by a third."}, "notes": ["BoltzTraP2 interpolated the bands from 169 k-points that symmetry leaves distinct, and misses further points near the edges by about 2 meV.", "Each mass is that of one parabolic band with as many electrons and the same conductivity or Seebeck coefficient.", "The values without an axis are for grains of all orientations side by side. In so low a symmetry the axes are the conductivity's principal ones, which are found anew at each doping and temperature.", "While one sign of carrier conducts, the coefficient depends on how the relaxation time changes with energy, and not on its length. The second set of values has scattering in proportion to the density of states, which in doped crystals missed measurements by more, nearly always falling short, and sometimes had the wrong sign.", "The highest power factor is sought among the dopings of 10¹⁷ to 10²¹ per cm³ that give the coefficient the carriers' own sign, and leave the Fermi level within 0.5 eV of the gap.", "Doping only moves the Fermi level in the static crystal's bands, which is crude at 10²¹ per cm³. Phonon drag and polarons are left out, and whether the crystal can be so doped or so heated isn't calculated.", "The remaining notes are on the crystal's structure and ground state.", "The gap in r²SCAN+rVV10 is typically 20 to 30% too narrow, by our tests."], "values": {"net_doping_per_cm3": [1e+18, 1e+19, 1e+20, 1e+21], "seebeck_coefficient_microvolt_per_K": {"300 K": [-572, -374, -184, -50], "600 K": [-654, -456, -261, -87], "900 K": [-699, -501, -304, -119]}, "seebeck_coefficient_with_scattering_by_density_of_states_microvolt_per_K": {"300 K": [-535, -338, -152, -35], "600 K": [-618, -420, -226, -68], "900 K": [-665, -467, -271, -94]}, "seebeck_coefficient_by_axis_microvolt_per_K": {"best conducting": {"300 K": [-569, -371, -181, -50], "600 K": [-652, -454, -260, -91], "900 K": [-700, -501, -305, -122]}, "second": {"300 K": [-563, -366, -176, -66], "600 K": [-636, -438, -242, -100], "900 K": [-724, -525, -327, -129]}, "third": {"300 K": [-601, -403, -207, -32], "600 K": [-684, -486, -289, -59], "900 K": [-674, -476, -279, -92]}}, "conductivity_over_relaxation_time_1e18_per_ohm_m_s": {"300 K": [0.019, 0.19, 1.9, 19], "600 K": [0.019, 0.19, 1.9, 18], "900 K": [0.019, 0.19, 1.9, 18]}, "conductivity_over_relaxation_time_by_axis_1e18_per_ohm_m_s": {"best conducting": {"300 K": [0.035, 0.35, 3.5, 33], "600 K": [0.034, 0.34, 3.4, 33], "900 K": [0.033, 0.33, 3.3, 32]}, "second": {"300 K": [0.014, 0.14, 1.4, 14], "600 K": [0.013, 0.13, 1.2, 13], "900 K": [0.011, 0.11, 1.2, 13]}, "third": {"300 K": [0.0082, 0.083, 0.9, 11], "600 K": [0.01, 0.1, 1.1, 9.5], "900 K": [0.011, 0.11, 1.1, 8.6]}}, "fermi_level_above_the_conduction_band_bottom_eV": {"300 K": [-0.11, -0.05, 0.02, 0.2], "600 K": [-0.27, -0.15, -0.02, 0.19], "900 K": [-0.45, -0.27, -0.08, 0.17]}, "conductivity_mass_in_electron_masses": {"300 K": [1.5, 1.5, 1.5, 1.5], "600 K": [1.5, 1.5, 1.5, 1.5], "900 K": [1.5, 1.5, 1.5, 1.6]}, "seebeck_mass_in_electron_masses": {"300 K": [1.8, 1.8, 1.8, 1.7], "600 K": [1.7, 1.7, 1.7, 1.5], "900 K": [1.6, 1.6, 1.6, 1.5]}, "highest_power_factor_over_relaxation_time_1e10_W_per_m_K2_s": {"300 K": 6.8, "600 K": 17, "900 K": 27}, "doping_at_that_power_factor_per_cm3": {"300 K": 2e+20, "600 K": 4e+20, "900 K": 6e+20}, "seebeck_coefficient_at_that_power_factor_microvolt_per_K": {"300 K": -144, "600 K": -149, "900 K": -162}, "gap_of_these_bands_eV": 5.02}, "structure": {"cell": {"a": 7.892, "b": 14.244, "c": 5.694, "beta": 104.48}, "sites": [["Na", "4e", 0, 0.0821, 0.25], ["H", "8f", 0.1009, 0.4041, 0.9444], ["H", "8f", 0.1439, 0.3209, 0.4002], ["H", "8f", 0.1512, 0.4722, 0.215], ["H", "8f", 0.1975, 0.2621, 0.1554], ["B", "4e", 0, 0.8806, 0.25], ["C", "8f", 0.1964, 0.4145, 0.1186], ["C", "8f", 0.2254, 0.3247, 0.2712], ["O", "8f", 0.0954, 0.1719, 0.603], ["O", "8f", 0.1366, 0.0633, 0.9192]], "relaxed_in": "r²SCAN+rVV10", "starting_structure": "a measured one from the Crystallography Open Database"}, "ground_state": {"method": "r²SCAN+rVV10", "program": "dft", "energy_above_hull_meV_per_atom": 188, "magnetic_order": "none"}, "notes_on_the_results": {"notes": ["The bands have a gap of 5.02 eV, against a gap of 5.02 eV without spin–orbit coupling. Without spin–orbit coupling the ground state has a narrower gap, of 4.90 eV, but these bands' own was kept.", "Within 0.3 eV of their bottom, the conduction bands have minima at Γ (one valley)."]}, "run_times": {"this_property": ["r²SCAN single point (36 atoms, 36 k-points): 12 s on 4 vCPUs (AMD EPYC).", "r²SCAN single point (36 atoms, 135 k-points): 8 s on 16 vCPUs (AMD EPYC).", "r²SCAN single point with band energies (36 atoms, 36 k-points, bands at 72 k-points): 9 s on 16 vCPUs (AMD EPYC).", "r²SCAN single point with band energies (36 atoms, 36 k-points, bands at 5 k-points): 13 s on 4 vCPUs (AMD EPYC).", "r²SCAN+SOC single point with band energies, 3 runs (36 atoms, 36 k-points): from 6 s (bands at 5 k-points) to 75 s (bands at 142 k-points) on 16 vCPUs, summing to 92 s.", "BoltzTraP2, band interpolation and Boltzmann transport (36 atoms, 9 bands, 169 irreducible k-points): 5 s on 4 vCPUs (Intel Xeon).", "BoltzTraP2, band interpolation and search for valleys (36 atoms, 9 bands, 169 irreducible k-points): 3 s on 4 vCPUs (Intel Xeon).", "Together these used 31 vCPU-minutes."]}}